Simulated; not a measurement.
{"formula": "SrGaAlS4", "space_group": "P4/nbm", "property": "doping limits", "method": {"name": "r²SCAN supercells of the charged native defects, at one k-point, corrected for their size, and set against HSE06's band edges", "program": "VASP 6.6.1, with our DFT code for the band edges and the permittivity, and pydefect 0.10.1 for the correction", "known_error": "Where two crystals' limits differed by 0.75 eV or more, the one with the lower value had reached the higher measured carrier density in 26 of 26 p-type pairs, mostly against three oxides, and 36 of 47 n-type ones, and in wide gaps the limits can be too hopeful by 0.7 eV or more."}, "notes": ["The limits are from vacancies of Sr, Ga, Al and S; interstitial Sr, Ga, Al and S; the antisites S on Sr, S on Ga, S on Al, Sr on S, Ga on S, Ga on Sr, Al on S, Al on Sr, Sr on Ga and Ga on Al. Net charges are in brackets, with any spin. With its electrons paired, each is taken at its usual charges, or, if it has none, at growing charges of both signs, up to one that is too great for it, and beyond 4 only as far as its ions' full charges lead. Unpaired electrons are tried where one of those states has a level for them. A listed state needn't be the defect's stable one anywhere in the gap, and at a high charge may include carriers that the host traps beside it. The supercell has 56 atoms, and its images lie 11.9 Å apart. There, at one mean-value k-point, away from Γ, VASP relaxed 95 defect structures with PBEsol, and then, with r²SCAN, each defect's best at each charge that it held. A relaxation stops, often at its first step in the second functional, once it is predicted to gain under 4 meV more in the first or 8 meV in the second, and that gain is counted. One that runs out of steps may have up to 50 meV left. The size correction (after Kumagai and Oba) uses a static permittivity of 7.9 to 9.5 by axis.", "A limit is the Fermi level at which the first of these native defects costs nothing, and says nothing of whether a dopant dissolves or is shallow.", "The remaining notes are on the crystal's structure and ground state.", "The gap in r²SCAN is typically 20 to 30% too narrow, by our tests."], "structure": {"origin_choice": 2, "cell": {"a": 7.487, "c": 5.948}, "sites": [["Sr", "2a", 0.25, 0.25, 0], ["Ga", "2d", 0.75, 0.25, 0.5], ["Al", "2c", 0.75, 0.25, 0], ["S", "8m", 0.0873, 0.9127, 0.2445]], "relaxed_in": "r²SCAN", "starting_structure": "a calculated one, made by putting other elements into a structure from the Materials Project or the Crystallography Open Database and relaxing it with the learned potential PET-OMat"}, "values": {"host_band_gap_eV": 3.74, "p_type_limit_above_valence_band_eV": 0.58, "n_type_limit_below_conduction_band_eV": 0.27, "growth_for_these_limits": "the best for each doping", "are_only_lower_bounds": true}, "ground_state": {"method": "r²SCAN", "program": "our DFT code", "energy_above_hull_meV_per_atom": 21, "magnetic_order": "none"}, "notes_on_the_results": {"notes": ["Aligned by the mean electrostatic potential, HSE06's valence-band top lies 0.42 eV below r²SCAN's, and its conduction-band bottom 0.22 eV above r²SCAN's, whose gap is 3.11 eV with the supercell's settings. The chemical potentials are bounded by the crystal's competing phases, calculated in our DFT code with r²SCAN at 0 K. Any lower form of its own formula is ignored. These energies put the crystal 21 meV per atom above its competing phases of other formulas, which is within the functional's error, so it is taken as level with them, which narrows the chemical potentials' range or fixes them.", "p-type limit: 0.58 eV, counted from the valence-band top into the gap. With the Fermi level there, interstitial Sr (2+) costs nothing. This is with chemical potentials, counted from the elements at 0 K, of −5.59 eV for Sr, −2.03 eV for Ga, −3.16 eV for Al and 0.00 eV for S, in equilibrium with elemental S, solid SrAl₂S₄ from the Materials Project, solid SrGa₂S₄ from the Materials Project and solid Ga₂S₃ from the Materials Project.", "In that growth, with the Fermi level at the valence-band top, the formation energies, in the order in which the donors would pin it, are −1.16 eV for interstitial Sr (2+), 0.24 eV for the S vacancy (2+), 0.38 eV for interstitial Ga (3+), 0.41 eV for interstitial Al (3+), 0.38 eV for interstitial Ga (2+, spin 1/2), 0.57 eV for S on Al (2+, spin 1/2), 1.02 eV for S on Al (3+), 0.69 eV for S on Ga (2+, spin 1/2), 1.12 eV for S on Ga (3+), 1.83 eV for Sr on S (4+), 1.39 eV for Ga on S (3+), 1.52 eV for Sr on S (3+, spin 1/2), 1.19 eV for interstitial Al (2+, spin 1/2), 2.56 eV for S on Sr (4+, spin 1), 2.02 eV for S on Sr (3+, spin 1/2), 1.49 eV for S on Sr (2+), 0.84 eV for interstitial Ga (+), 3.69 eV for Al on S (4+, spin 1/2), 2.96 eV for Al on S (3+), 5.02 eV for Al on S (5+), 1.11 eV for Al on Sr (+), 1.13 eV for S on Al (+), 1.15 eV for Ga on Sr (+), 1.37 eV for S on Ga (+), 3.02 eV for Ga on S (2+, spin 1/2), 1.69 eV for S on Sr (+, spin 1/2), 4.16 eV for Sr on S (2+), 4.18 eV for Al on S (2+, spin 1/2), 3.05 eV for the S vacancy (+, spin 1/2), 4.01 eV for Ga on S (+), 5.83 eV for Al on S (+) and 6.67 eV for Sr on S (+, spin 1/2). Where a defect costs more at a greater charge, by these energies it never takes that charge with the Fermi level in the gap. For a lower form of Al on S (5+) there is only a rough estimate from PBEsol, by which it would pin the Fermi level later. Interstitial Sr (2+) has 8 S at 3.10 Å, 2 Sr at 3.60 Å and 4 Ga at 3.77 Å.", "n-type limit: 0.27 eV, counted from the conduction-band bottom into the gap. With the Fermi level there, the Sr vacancy (2−) costs nothing. This is with chemical potentials, counted from the elements at 0 K, of −3.35 eV for Sr, 0.00 eV for Ga, −1.13 eV for Al and −1.57 eV for S, in equilibrium with elemental Ga, solid SrAl₂S₄ from the Materials Project, solid SrGa₂S₄ from the Materials Project and solid SrS from the Materials Project.", "In that growth, with the Fermi level at the conduction-band bottom, the formation energies, in the order in which the acceptors would pin it, are −0.53 eV for the Sr vacancy (2−), 0.14 eV for the Al vacancy (3−), 0.28 eV for the Ga vacancy (3−), 0.28 eV for Ga on Sr (−), 0.69 eV for Sr on Ga (−), 1.51 eV for the Al vacancy (2−, spin 1/2), 2.39 eV for Ga on S (3−), 1.70 eV for the Ga vacancy (2−, spin 1/2), 1.72 eV for Ga on S (2−, spin 1/2), 3.88 eV for S on Sr (4−), 2.02 eV for the S vacancy (2−), 2.12 eV for S on Sr (2−), 2.21 eV for interstitial S (2−), 4.44 eV for Al on S (3−), 3.50 eV for Al on S (2−, spin 1/2), 7.02 eV for Sr on S (4−), 2.24 eV for the Sr vacancy (−, spin 1/2), 2.38 eV for interstitial S (−, spin 1/2), 2.46 eV for Ga on S (−), 5.05 eV for Sr on S (2−), 4.03 eV for S on Sr (−, spin 1/2), 4.35 eV for Al on S (−) and 5.14 eV for Sr on S (−, spin 1/2). Where a defect costs more at a greater charge, by these energies it never takes that charge with the Fermi level in the gap. Around the Sr vacancy (2−), its 8 nearest S (at first 3.16 Å away) move about 0.05 Å outwards, and its 4 nearest Al (at first 3.74 Å away) move about 0.1 Å inwards.", "HSE06 often falls short in a gap this wide. DD-RSH-CAM, a hybrid whose exact exchange follows the crystal's screening in r²SCAN, puts the band edges 4.7 eV apart, by our DFT code and without spin–orbit coupling. With its edges in place of HSE06's, the same defects would give a p-type limit of 1.04 eV and an n-type limit of 0.71 eV. In our tests on four oxides and nitrides, published n-type limits lay within about 0.2 eV of DD-RSH-CAM's, and three p-type ones between the two hybrids'.", "S on Sr (5+), Ga on S (5+), Ga on S (4+) and Ga on Sr (2+) are left out, since each doesn't hold that charge here, and takes electrons from the valence band or from distant atoms. S on Sr (3−), Sr on S (3−), Ga on Al (2−) and Ga on Al (−) are left out, since each doesn't hold that charge here, and gives electrons to the conduction band or to distant atoms. The S vacancy (−) is left out, since it gave no energy, so a limit may in truth lie deeper in the gap. Whether a defect holds a charge was tested only in PBEsol or r²SCAN, so a state that is left out might be held with the Fermi level between r²SCAN's band edge and HSE06's. A hole or an electron in a wide orbital that is made of a band's own states is taken to move with that band's edge from r²SCAN to HSE06. The formation energies above include that change, which is 0.42 eV for S on Sr (4+, spin 1), 0.42 eV for S on Sr (3+, spin 1/2) and 0.42 eV for S on Sr (+, spin 1/2)."]}, "run_times": {"this_property": ["Our DFT code, r²SCAN single point (14 atoms, 36 k-points): 10 s on 4 vCPUs (AMD EPYC).", "Our DFT code, HSE06 single point with band energies (14 atoms, 16 k-points, bands at 2 k-points): 41 s on 16 vCPUs (AMD EPYC).", "Our DFT code, r²SCAN single point with band energies (14 atoms, 54 k-points, bands at 4 k-points): 9 s on 4 vCPUs (AMD EPYC).", "Our DFT code, r²SCAN DFPT Γ-point phonons, permittivity and Born charges with their ground state (14 atoms, 36 k-points, further k-points of its own for the field's response): 23 s on 16 vCPUs (AMD EPYC).", "pydefect, finite-size charge corrections, 151 runs: 2 to 3 s each on 4 vCPUs, summing to 5.2 min.", "Our DFT code, r²SCAN DFPT permittivity and Born charges with their ground state (14 atoms, 36 k-points, further k-points of its own for the field's response): 14 s on 16 vCPUs (AMD EPYC).", "Our DFT code, RPA@r²SCAN dielectric matrix at one q-point with its ground state (14 atoms, 2 k-points, 1,391 empty bands, 150 eV screening cutoff): 35 s on 16 vCPUs (AMD EPYC).", "Our DFT code, DD-RSH-CAM single point (14 atoms, 16 k-points): 26 s on 16 vCPUs (AMD EPYC).", "Our DFT code, DD-RSH-CAM's screened stand-in single point with band energies (14 atoms, 16 k-points, bands at 2 k-points): 43 s on 16 vCPUs (AMD EPYC).", "Its runs, timed or not, include those on the perfect crystal, and any on an element, but not those behind its hull of competing phases."]}}